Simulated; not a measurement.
{"formula": "CoTiTeO6", "space_group": "P-31c", "property": "altermagnetism and spin splitting", "method": {"name": "r²SCAN+U (U = 2.3 eV on Co and 1.4 eV on Ti)", "program": "dft", "known_error": "Its classing of a given order agreed with a second analysis for all 137 antiferromagnets in our tests, and r²SCAN overstated the largest splitting by 40% in the one metal that we set against photoemission (Yang et al., arXiv:2405.12575)."}, "notes": ["In the calculated order, spins are opposed in all of the Co–Co pairs at 4.46 Å and in none at 5.09 Å. The real crystal's pattern can be another.", "The remaining notes are on the crystal's structure and ground state.", "In our tests on oxides, the gap in r²SCAN with a U missed measured ones by 0.5 eV on average, and was about as often too wide as too narrow.", "r²SCAN+U can choose the wrong magnetic order, or give one to a crystal that really has none."], "values": {"is_altermagnet": true, "largest_spin_moment_within_a_sphere_μB": 2.68, "wave_type": "g", "mean_splitting_in_the_top_1_eV_of_filled_states_eV": 0.023, "mean_splitting_in_the_bottom_1_eV_of_empty_states_eV": 0.007, "largest_splitting_in_those_filled_states_eV": 0.21, "is_clearly_below_other_sorts_of_order": true, "best_other_order_less_best_altermagnet_meV_per_magnetic_atom": 1.7}, "structure": {"cell": {"a": 5.093, "c": 8.925}, "sites": [["Co", "2b", 0, 0, 0], ["Ti", "2c", "1/3", "2/3", 0.25], ["Te", "2d", "2/3", "1/3", 0.25], ["O", "12i", 0.006, 0.358, 0.6333]], "relaxed_in": "r²SCAN+U (U = 2.3 eV on Co and 1.4 eV on Ti)", "starting_structure": "a calculated one from the Alexandria database"}, "ground_state": {"method": "r²SCAN+U", "program": "dft", "energy_above_hull_meV_per_atom": 51, "magnetic_order": "antiferromagnetic"}, "notes_on_the_results": {"notes": ["It is an altermagnet, of g-wave type. No translation or inversion takes one spin's atoms to the other's, but a twofold rotation does. So the two spins' bands are split, with a sign that changes across four surfaces through Γ. Of the orders that were searched, the best that isn't an altermagnet lies 1.7 meV per Co higher. That compares the best order of each sort on the structure and k-points of the search's rougher runs, and so leaves out what each gains by relaxing. An order that alternates from cell to cell is no altermagnet. For each of the 3 distinct ways to double the cell, the one that is most like this order was also run, with no atom moved from this order's own relaxed structure. The lowest of those, which alternates across the (001) planes, lies 2.1 meV per Co higher. The energy that is given for the best other order counts the lowest of the doubled cells too.", "The splittings leave out spin–orbit coupling, and are between each band and the same band of the other spin at its k-point. A mean splitting is over a mesh of 1,009 k-points that is skewed to keep off the planes where symmetry allows no splitting. The largest splitting found in the top 1 eV of the filled states is 0.21 eV, between −0.64 and −0.43 eV from the valence top, at a point near k = (0.43, −0.14, 0.26). Bands are paired in order of energy, which understates a splitting where they cross. Here k is in the reciprocal axes of the conventional cell."]}, "run_times": {"this_property": ["r²SCAN+U single point with band energies, 2 runs (18 atoms, 320 k-points, bands at 252 k-points, spin-polarised): 36 s each on 16 vCPUs (AMD EPYC).", "r²SCAN+U single point, 4 runs (spin-polarised): from 10 s (18 atoms, 144 k-points) to 53 s (36 atoms, 72 k-points) on 16 vCPUs (AMD EPYC), summing to 2.4 min.", "Together these used 58 vCPU-minutes."]}}